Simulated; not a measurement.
{"formula": "CO2", "space_group": "Pa-3", "property": "electric field gradients and quadrupole couplings", "method": {"name": "r²SCAN+rVV10", "program": "dft", "known_error": "In our tests on 74 crystals, 83 quadrupole couplings of various elements lay typically 10% from the measured ones, and within 25% four times in five, though small ones can be far off."}, "notes": ["The gradients are for atoms at rest. Vzz is the tensor's principal value of largest size. A coupling is the size of eQVzz/h, for the isotope's tabulated quadrupole moment Q (Stone, IAEA, INDC(NDS)-0833, 2021).", "The remaining notes are on the crystal's structure and ground state.", "In a crystal of molecules, the gap in r²SCAN+rVV10 was typically 35 to 45% narrower than by G₀W₀ in our tests."], "structure": {"cell": {"a": 5.442}, "sites": [["C", "4a", 0, 0, 0], ["O", "8c", 0.1231, 0.1231, 0.1231]], "relaxed_in": "r²SCAN+rVV10", "starting_structure": "a measured one from the Crystallography Open Database"}, "values": {"sites": {"C": {"Vzz_1e21_V_per_m2": -3.6, "asymmetry": 0.0}, "O": {"Vzz_1e21_V_per_m2": 7.36, "asymmetry": 0.0, "Vzz_axis": "along ⟨111⟩ (towards a neighbouring C)", "isotope": "17O", "quadrupole_coupling_size_MHz": 4.56, "highest_NQR_line_MHz": 1.37}}}, "ground_state": {"method": "r²SCAN+rVV10", "program": "dft", "energy_above_hull_meV_per_atom": 0, "magnetic_order": "none"}, "notes_on_the_results": {"notes": ["Among the atoms of O, Vzz lies along 4 different directions.", "By Löwdin's projections, O's p orbital along the axis of Vzz holds 1.51 electrons, and the two across it 1.57 each on average. These counts move charge from anions to cations, so they compare only between sites with like neighbours, and to about 0.03 electron. In our tests an imbalance of under 0.2 electron followed the gradient poorly.", "The remaining notes are on the crystal's structure and ground state.", "Its volume ends 9% smaller than in the measured structure from which it began. The calculation leaves out thermal and zero-point expansion."]}, "run_times": {"this_property": ["r²SCAN+rVV10 single point with electric field gradients (12 atoms, 250 k-points): 7 s on 4 vCPUs (AMD EPYC).", "r²SCAN+rVV10 single point (12 atoms, 250 k-points): 6 s on 4 vCPUs (AMD EPYC).", "Together these used 52 vCPU-seconds."]}}